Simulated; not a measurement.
{"series": "dissociative adsorption, as the crystal changes (reaction: B(C₂H₅)₃(g) → B(C₂H₅)₂* + C₂H₅*; face: (0001)-2×2 with metal adatoms; cover of the other sites: none; site: an adatom and the nearest rest atom)", "what_changes": "the crystal", "about": "These values are gathered from the members' own records, and the series may have further members that aren't given here. A pair of members is compared in the methods that have both. The methods disagree on it if two put it in opposite orders, each by more than any stated margin, and it's otherwise too close to tell if one is within that margin. Signs are counted likewise. A percentage is null where the mean size is within the margin. Agreement between methods doesn't show that they're right.", "quantities": [{"quantity": "the barrier from the lowest earlier minimum on the surface to the saddle, in eV", "methods_and_checks": ["Plane-wave PAW DFT on slabs in the DFT code, with no zero-point terms. A learned potential proposed the structures, r²SCAN+rVV10 converged them, and any other method is a single point on those. This sort of step missed our check against measurements. Against 3 measured activation energies of hydrides' and HCl's sticking on Si(001) and Ge(001), with zero-point terms added and the lowest of our mechanisms for each, r²SCAN+rVV10 was off by 0.33 eV on average (98% of their mean size), and too low in each. On the same structures the error was 0.26 eV (77%) in HSE06-D3(BJ), 0.21 eV (62%) in rev-vdW-DF2, 0.19 eV (57%) in RPBE. An apparent activation energy of sticking is only a rough measure of the saddle's energy from the gas. RPBE has no dispersion term, so can put a state that dispersion binds, as it does a large adsorbed molecule, far too high. The methods' agreement is therefore also counted without it."], "members": [{"member": "GaN, at an adatom and the nearest rest atom (bare Ga and bare Ga)", "note": "Its own record lists a doubt. In its lowest product a bond of the surface's own has opened. Its reaction energy is for the product in which B(C₂H₅)₂ goes to the Ga rest atom and C₂H₅ to the Ga adatom, and its other values are for a path on which B(C₂H₅)₂ goes to the Ga adatom and C₂H₅ to the Ga rest atom.", "r²SCAN+rVV10": 0.71, "HSE06-D3(BJ)": 0.73, "rev-vdW-DF2": 0.72, "RPBE": 0.8, "ωB97M-V": 0.78}, {"member": "InN, at an adatom and the nearest rest atom (bare In and bare In)", "note": "Its own record lists a doubt. One of its states has partly filled levels, and so no true spin state. In its lowest product a bond of the surface's own has opened. Its reaction energy is for the product in which B(C₂H₅)₂ goes to the In rest atom and C₂H₅ to the In adatom, and its other values are for a path on which B(C₂H₅)₂ goes to the In adatom and C₂H₅ to the In rest atom.", "r²SCAN+rVV10": 1.11, "HSE06-D3(BJ)": 1.08, "rev-vdW-DF2": 1.15, "RPBE": 1.38}], "agreement": {"margin": 0.03, "all methods but RPBE": {"on_each_member's_sign": {"agree": 2, "disagree": 0}, "on_each_pair's_order": {"agree": 1, "disagree": 0}}, "all methods": {"on_each_member's_sign": {"agree": 2, "disagree": 0}, "on_each_pair's_order": {"agree": 1, "disagree": 0}}, "HSE06-D3(BJ) against r²SCAN+rVV10": {"on_each_member's_sign": {"agree": 2, "disagree": 0}, "on_each_pair's_order": {"agree": 1, "disagree": 0}, "mean_difference": -0.005, "mean_absolute_difference_as_percent_of_the_mean_size": 2.7, "mean_absolute_difference_in_changes_between_members_as_percent_of_their_mean_size": 12.5}, "rev-vdW-DF2 against r²SCAN+rVV10": {"on_each_member's_sign": {"agree": 2, "disagree": 0}, "on_each_pair's_order": {"agree": 1, "disagree": 0}, "mean_difference": 0.025, "mean_absolute_difference_as_percent_of_the_mean_size": 2.7, "mean_absolute_difference_in_changes_between_members_as_percent_of_their_mean_size": 7.5}, "RPBE against r²SCAN+rVV10": {"on_each_member's_sign": {"agree": 2, "disagree": 0}, "on_each_pair's_order": {"agree": 1, "disagree": 0}, "mean_difference": 0.18, "mean_absolute_difference_as_percent_of_the_mean_size": 19.8, "mean_absolute_difference_in_changes_between_members_as_percent_of_their_mean_size": 45.0}}}, {"quantity": "the largest rise on the whole way from the reactants to the products, any desorption included, in eV", "methods_and_checks": ["Plane-wave PAW DFT on slabs in the DFT code, with no zero-point terms. A learned potential proposed the structures, r²SCAN+rVV10 converged them, and any other method is a single point on those. This sort of step missed our check against measurements. Against 3 measured activation energies of hydrides' and HCl's sticking on Si(001) and Ge(001), with zero-point terms added and the lowest of our mechanisms for each, r²SCAN+rVV10 was off by 0.33 eV on average (98% of their mean size), and too low in each. On the same structures the error was 0.26 eV (77%) in HSE06-D3(BJ), 0.21 eV (62%) in rev-vdW-DF2, 0.19 eV (57%) in RPBE. An apparent activation energy of sticking is only a rough measure of the saddle's energy from the gas. RPBE has no dispersion term, so can put a state that dispersion binds, as it does a large adsorbed molecule, far too high. The methods' agreement is therefore also counted without it."], "members": [{"member": "GaN, at an adatom and the nearest rest atom (bare Ga and bare Ga)", "note": "Its own record lists a doubt. In its lowest product a bond of the surface's own has opened. Its reaction energy is for the product in which B(C₂H₅)₂ goes to the Ga rest atom and C₂H₅ to the Ga adatom, and its other values are for a path on which B(C₂H₅)₂ goes to the Ga adatom and C₂H₅ to the Ga rest atom.", "r²SCAN+rVV10": 0.71, "HSE06-D3(BJ)": 0.73, "rev-vdW-DF2": 0.72, "RPBE": 1.62, "ωB97M-V": 0.78}, {"member": "InN, at an adatom and the nearest rest atom (bare In and bare In)", "note": "Its own record lists a doubt. One of its states has partly filled levels, and so no true spin state. In its lowest product a bond of the surface's own has opened. Its reaction energy is for the product in which B(C₂H₅)₂ goes to the In rest atom and C₂H₅ to the In adatom, and its other values are for a path on which B(C₂H₅)₂ goes to the In adatom and C₂H₅ to the In rest atom.", "r²SCAN+rVV10": 1.11, "HSE06-D3(BJ)": 1.08, "rev-vdW-DF2": 1.15, "RPBE": 1.86}], "agreement": {"margin": 0.03, "all methods but RPBE": {"on_each_member's_sign": {"agree": 2, "disagree": 0}, "on_each_pair's_order": {"agree": 1, "disagree": 0}}, "all methods": {"on_each_member's_sign": {"agree": 2, "disagree": 0}, "on_each_pair's_order": {"agree": 1, "disagree": 0}}, "HSE06-D3(BJ) against r²SCAN+rVV10": {"on_each_member's_sign": {"agree": 2, "disagree": 0}, "on_each_pair's_order": {"agree": 1, "disagree": 0}, "mean_difference": -0.005, "mean_absolute_difference_as_percent_of_the_mean_size": 2.7, "mean_absolute_difference_in_changes_between_members_as_percent_of_their_mean_size": 12.5}, "rev-vdW-DF2 against r²SCAN+rVV10": {"on_each_member's_sign": {"agree": 2, "disagree": 0}, "on_each_pair's_order": {"agree": 1, "disagree": 0}, "mean_difference": 0.025, "mean_absolute_difference_as_percent_of_the_mean_size": 2.7, "mean_absolute_difference_in_changes_between_members_as_percent_of_their_mean_size": 7.5}, "RPBE against r²SCAN+rVV10": {"on_each_member's_sign": {"agree": 2, "disagree": 0}, "on_each_pair's_order": {"agree": 1, "disagree": 0}, "mean_difference": 0.83, "mean_absolute_difference_as_percent_of_the_mean_size": 91.2, "mean_absolute_difference_in_changes_between_members_as_percent_of_their_mean_size": 40.0}}}, {"quantity": "the saddle's energy from the gas, in eV", "methods_and_checks": ["Plane-wave PAW DFT on slabs in the DFT code, with no zero-point terms. A learned potential proposed the structures, r²SCAN+rVV10 converged them, and any other method is a single point on those. This sort of step missed our check against measurements. Against 3 measured activation energies of hydrides' and HCl's sticking on Si(001) and Ge(001), with zero-point terms added and the lowest of our mechanisms for each, r²SCAN+rVV10 was off by 0.33 eV on average (98% of their mean size), and too low in each. On the same structures the error was 0.26 eV (77%) in HSE06-D3(BJ), 0.21 eV (62%) in rev-vdW-DF2, 0.19 eV (57%) in RPBE. An apparent activation energy of sticking is only a rough measure of the saddle's energy from the gas. RPBE has no dispersion term, so can put a state that dispersion binds, as it does a large adsorbed molecule, far too high. The methods' agreement is therefore also counted without it."], "members": [{"member": "GaN, at an adatom and the nearest rest atom (bare Ga and bare Ga)", "note": "Its own record lists a doubt. In its lowest product a bond of the surface's own has opened. Its reaction energy is for the product in which B(C₂H₅)₂ goes to the Ga rest atom and C₂H₅ to the Ga adatom, and its other values are for a path on which B(C₂H₅)₂ goes to the Ga adatom and C₂H₅ to the Ga rest atom.", "r²SCAN+rVV10": -0.21, "HSE06-D3(BJ)": -0.41, "rev-vdW-DF2": 0.09, "RPBE": 1.62, "ωB97M-V": -0.25}, {"member": "InN, at an adatom and the nearest rest atom (bare In and bare In)", "note": "Its own record lists a doubt. One of its states has partly filled levels, and so no true spin state. In its lowest product a bond of the surface's own has opened. Its reaction energy is for the product in which B(C₂H₅)₂ goes to the In rest atom and C₂H₅ to the In adatom, and its other values are for a path on which B(C₂H₅)₂ goes to the In adatom and C₂H₅ to the In rest atom.", "r²SCAN+rVV10": 0.35, "HSE06-D3(BJ)": 0.18, "rev-vdW-DF2": 0.59, "RPBE": 1.86}], "agreement": {"margin": 0.03, "all methods but RPBE": {"on_each_member's_sign": {"agree": 1, "disagree": 1}, "on_each_pair's_order": {"agree": 1, "disagree": 0}}, "all methods": {"on_each_member's_sign": {"agree": 1, "disagree": 1}, "on_each_pair's_order": {"agree": 1, "disagree": 0}}, "HSE06-D3(BJ) against r²SCAN+rVV10": {"on_each_member's_sign": {"agree": 2, "disagree": 0}, "on_each_pair's_order": {"agree": 1, "disagree": 0}, "mean_difference": -0.185, "mean_absolute_difference_as_percent_of_the_mean_size": 66.1, "mean_absolute_difference_in_changes_between_members_as_percent_of_their_mean_size": 5.4}, "rev-vdW-DF2 against r²SCAN+rVV10": {"on_each_member's_sign": {"agree": 1, "disagree": 1}, "on_each_pair's_order": {"agree": 1, "disagree": 0}, "mean_difference": 0.27, "mean_absolute_difference_as_percent_of_the_mean_size": 96.4, "mean_absolute_difference_in_changes_between_members_as_percent_of_their_mean_size": 10.7}, "RPBE against r²SCAN+rVV10": {"on_each_member's_sign": {"agree": 1, "disagree": 1}, "on_each_pair's_order": {"agree": 1, "disagree": 0}, "mean_difference": 1.67, "mean_absolute_difference_as_percent_of_the_mean_size": 596.4, "mean_absolute_difference_in_changes_between_members_as_percent_of_their_mean_size": 57.1}}}, {"quantity": "the adsorption energy, in eV", "methods_and_checks": ["Plane-wave PAW DFT on slabs in the DFT code, with no zero-point terms. A learned potential proposed the structures, r²SCAN+rVV10 converged them, and any other method is a single point on those. This sort of step missed our check against measurements. Against 3 measured activation energies of hydrides' and HCl's sticking on Si(001) and Ge(001), with zero-point terms added and the lowest of our mechanisms for each, r²SCAN+rVV10 was off by 0.33 eV on average (98% of their mean size), and too low in each. On the same structures the error was 0.26 eV (77%) in HSE06-D3(BJ), 0.21 eV (62%) in rev-vdW-DF2, 0.19 eV (57%) in RPBE. An apparent activation energy of sticking is only a rough measure of the saddle's energy from the gas. RPBE has no dispersion term, so can put a state that dispersion binds, as it does a large adsorbed molecule, far too high. The methods' agreement is therefore also counted without it."], "members": [{"member": "GaN, at an adatom and the nearest rest atom (bare Ga and bare Ga)", "note": "Its own record lists a doubt. In its lowest product a bond of the surface's own has opened. Its reaction energy is for the product in which B(C₂H₅)₂ goes to the Ga rest atom and C₂H₅ to the Ga adatom, and its other values are for a path on which B(C₂H₅)₂ goes to the Ga adatom and C₂H₅ to the Ga rest atom.", "r²SCAN+rVV10": -0.91, "HSE06-D3(BJ)": -1.14, "rev-vdW-DF2": -0.63, "RPBE": 0.82, "ωB97M-V": -1.03}, {"member": "InN, at an adatom and the nearest rest atom (bare In and bare In)", "note": "Its own record lists a doubt. One of its states has partly filled levels, and so no true spin state. In its lowest product a bond of the surface's own has opened. Its reaction energy is for the product in which B(C₂H₅)₂ goes to the In rest atom and C₂H₅ to the In adatom, and its other values are for a path on which B(C₂H₅)₂ goes to the In adatom and C₂H₅ to the In rest atom.", "r²SCAN+rVV10": -0.76, "HSE06-D3(BJ)": -0.9, "rev-vdW-DF2": -0.56, "RPBE": 0.47}], "agreement": {"margin": 0.03, "all methods but RPBE": {"on_each_member's_sign": {"agree": 2, "disagree": 0}, "on_each_pair's_order": {"agree": 1, "disagree": 0}}, "all methods": {"on_each_member's_sign": {"agree": 0, "disagree": 2}, "on_each_pair's_order": {"agree": 0, "disagree": 1}}, "HSE06-D3(BJ) against r²SCAN+rVV10": {"on_each_member's_sign": {"agree": 2, "disagree": 0}, "on_each_pair's_order": {"agree": 1, "disagree": 0}, "mean_difference": -0.185, "mean_absolute_difference_as_percent_of_the_mean_size": 22.2, "mean_absolute_difference_in_changes_between_members_as_percent_of_their_mean_size": 60.0}, "rev-vdW-DF2 against r²SCAN+rVV10": {"on_each_member's_sign": {"agree": 2, "disagree": 0}, "on_each_pair's_order": {"agree": 1, "disagree": 0}, "mean_difference": 0.24, "mean_absolute_difference_as_percent_of_the_mean_size": 28.7, "mean_absolute_difference_in_changes_between_members_as_percent_of_their_mean_size": 53.3}, "RPBE against r²SCAN+rVV10": {"on_each_member's_sign": {"agree": 0, "disagree": 2}, "on_each_pair's_order": {"agree": 0, "disagree": 1}, "mean_difference": 1.48, "mean_absolute_difference_as_percent_of_the_mean_size": 177.2, "mean_absolute_difference_in_changes_between_members_as_percent_of_their_mean_size": 333.3}}}, {"quantity": "the reaction energy, in eV", "methods_and_checks": ["Plane-wave PAW DFT on slabs in the DFT code, with no zero-point terms. A learned potential proposed the structures, r²SCAN+rVV10 converged them, and any other method is a single point on those. This sort of step missed our check against measurements. Against 3 measured activation energies of hydrides' and HCl's sticking on Si(001) and Ge(001), with zero-point terms added and the lowest of our mechanisms for each, r²SCAN+rVV10 was off by 0.33 eV on average (98% of their mean size), and too low in each. On the same structures the error was 0.26 eV (77%) in HSE06-D3(BJ), 0.21 eV (62%) in rev-vdW-DF2, 0.19 eV (57%) in RPBE. An apparent activation energy of sticking is only a rough measure of the saddle's energy from the gas. RPBE has no dispersion term, so can put a state that dispersion binds, as it does a large adsorbed molecule, far too high. The methods' agreement is therefore also counted without it."], "members": [{"member": "GaN, at an adatom and the nearest rest atom (bare Ga and bare Ga)", "note": "Its own record lists a doubt. In its lowest product a bond of the surface's own has opened. Its reaction energy is for the product in which B(C₂H₅)₂ goes to the Ga rest atom and C₂H₅ to the Ga adatom, and its other values are for a path on which B(C₂H₅)₂ goes to the Ga adatom and C₂H₅ to the Ga rest atom.", "r²SCAN+rVV10": -0.79, "HSE06-D3(BJ)": -0.98, "rev-vdW-DF2": -0.55, "RPBE": 0.61, "ωB97M-V": -1.02}, {"member": "InN, at an adatom and the nearest rest atom (bare In and bare In)", "note": "Its own record lists a doubt. One of its states has partly filled levels, and so no true spin state. In its lowest product a bond of the surface's own has opened. Its reaction energy is for the product in which B(C₂H₅)₂ goes to the In rest atom and C₂H₅ to the In adatom, and its other values are for a path on which B(C₂H₅)₂ goes to the In adatom and C₂H₅ to the In rest atom.", "r²SCAN+rVV10": -0.06, "HSE06-D3(BJ)": -0.31, "rev-vdW-DF2": 0.14, "RPBE": 0.97}], "agreement": {"margin": 0.03, "all methods but RPBE": {"on_each_member's_sign": {"agree": 1, "disagree": 1}, "on_each_pair's_order": {"agree": 1, "disagree": 0}}, "all methods": {"on_each_member's_sign": {"agree": 0, "disagree": 2}, "on_each_pair's_order": {"agree": 1, "disagree": 0}}, "HSE06-D3(BJ) against r²SCAN+rVV10": {"on_each_member's_sign": {"agree": 2, "disagree": 0}, "on_each_pair's_order": {"agree": 1, "disagree": 0}, "mean_difference": -0.22, "mean_absolute_difference_as_percent_of_the_mean_size": 51.8, "mean_absolute_difference_in_changes_between_members_as_percent_of_their_mean_size": 8.2}, "rev-vdW-DF2 against r²SCAN+rVV10": {"on_each_member's_sign": {"agree": 1, "disagree": 1}, "on_each_pair's_order": {"agree": 1, "disagree": 0}, "mean_difference": 0.22, "mean_absolute_difference_as_percent_of_the_mean_size": 51.8, "mean_absolute_difference_in_changes_between_members_as_percent_of_their_mean_size": 5.5}, "RPBE against r²SCAN+rVV10": {"on_each_member's_sign": {"agree": 0, "disagree": 2}, "on_each_pair's_order": {"agree": 1, "disagree": 0}, "mean_difference": 1.21, "mean_absolute_difference_as_percent_of_the_mean_size": 285.9, "mean_absolute_difference_in_changes_between_members_as_percent_of_their_mean_size": 50.7}}}]}